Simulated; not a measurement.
{"material": "amorphous Be₀.₈Y₀.₂O₁.₁ on GaAs", "family": "amorphous insulators on silicon, germanium and other cubic channels", "design": {"channel": "GaAs", "host": "Be", "guest": "Y", "share": 0.2, "nitrogen": 0}, "what": "one periodic stack of amorphous Be₀.₈Y₀.₂O₁.₁ and GaAs(001), with two interfaces", "formula": "Be64Ga48Y16As40O100", "method": "A stack is periodic, with two abrupt interfaces on GaAs(001), and has no native oxide, interlayer, hydrogen or fixed charge. Both of the channel's faces end in Ga. The insulator has just enough extra anions to take the electrons of the faces' cut bonds. The insulator was melted and quenched between the faces by the learned potential PET-MAD, with every mass set to 25 u, under restraints that keep the channel whole, its back bonds free of anions, the anions apart and the film unpolarised. Then r²SCAN relaxed it for up to about eight steps at one k-point, with the channel's inner planes held, and lined up the two sides by the potentials at their atoms. The insulator's edges are medians over 6 cells of the glass alone, which PET-MAD quenched and r²SCAN relaxed. They are from PBE0 with 1/ε∞ of exact exchange, in one snapshot of PET-MAD's zero-point and 300 K vibrations. The channel's edges are HSE06's at r²SCAN's lattice, with the valence edge raised as spin–orbit coupling raises r²SCAN's. The code is our DFT code, but for the channel's lattice and spin–orbit shift and the glass's ε∞, which are VASP's.", "check_against_measurements": {"summary": "This method failed its check, against internal photoemission from one group on 12 channels and photoemission from seven groups on silicon. Between channels, a change in the insulator's conduction edge over the channel's valence edge was 0.68 eV off (root mean square), where 0.5 was allowed and predicting no change gives 0.70. A change of insulator was 0.69 eV off for electrons, against 0.64, and 0.87 for holes, against 0.92. Without silica, both were about twice as far off as predicting no change. Against internal photoemission, the conduction edges of insulators other than silica lay 0.5 eV too low on silicon, on average, and 0.5 eV too high on germanium. Barriers for holes were 0.7 eV too high on average, and Al₂O₃'s and HfO₂'s on silicon 0.9 to 2.3 eV too high. Nine of the alloy channels weren't compared, SiGe among them. The channel's gap, which the barrier for electrons subtracts, is unchecked, as are the density, the permittivity and the bonds.", "properties": {}}, "caveats": ["The potential feels no long-range field, and it sets where the ions near the interface end up, and so the interface's dipole. Melting eight pairs again in r²SCAN moved their mean barriers by up to 0.7 eV, and the standard errors leave that out.", "A stack has a gap if r²SCAN gives it over 0.3 eV at its one k-point. The others are averaged in, and the mean is unsound if they are the majority.", "By our own rule, a cell is partly crystallised if its cations' strongest Bragg peak is over half a perfect crystal's. Glassy ones have 0.15 to 0.4 of it, and some lie between.", "The hybrid's gaps of these glasses can miss those of real films by about 2 eV either way. Silica's is 9.9 eV against a measured 8.9 (Afanas'ev and Stesmans, 2000)."], "this_stack": {"electron_barrier_ev": 2.951, "hole_barrier_ev": 3.042, "r2scan_gap_at_one_k_point_ev": 1.765}, "mean_of_all_stacks": {"electron_barrier_ev": 2.821, "hole_barrier_ev": 3.172, "percent_with_a_gap": 100.0}, "partly_crystallised": false, "strongest_bragg_peak_of_the_cations": 0.127, "mean_atom_of_the_channel_faces": {"bonds_to_insulator_anions": 1.938, "bonds_to_insulator_cations": 0.188, "bonds_along_the_face": 0.0, "share_with_under_four_bonds": 0.062}, "largest_force_left_ev_angstrom": 0.119, "quench_ps": 14.7, "structure_from_learned_potential": {"lattice_angstrom": [[11.336, 0.0, 0.0], [0.0, 11.336, 0.0], [0.0, 0.0, 30.568]], "sites_fractional": [["Ga", 0.9733, 0.9566, 0.4547], ["Ga", 0.2697, 0.2709, 0.4677], ["Ga", 0.0151, 0.5238, 0.4692], ["Ga", 0.2193, 0.7294, 0.4662], ["Ga", 0.5232, 0.0181, 0.4618], ["Ga", 0.7309, 0.2404, 0.4678], ["Ga", 0.4688, 0.4937, 0.4638], ["Ga", 0.7745, 0.7608, 0.4619], ["As", 0.134, 0.3869, 0.4203], ["As", 0.3758, 0.1281, 0.4198], ["As", 0.1328, 0.8733, 0.4152], ["As", 0.3637, 0.6286, 0.4176], ["As", 0.6217, 0.379, 0.4193], ["As", 0.8772, 0.1301, 0.4227], ["As", 0.6349, 0.8778, 0.418], ["As", 0.8785, 0.619, 0.4167], ["Ga", 0.0081, 0.2573, 0.3737], ["Ga", 0.2556, 0.0059, 0.3709], ["Ga", 0.0, 0.7468, 0.3704], ["Ga", 0.2504, 0.4997, 0.3695], ["Ga", 0.4998, 0.2519, 0.372], ["Ga", 0.7533, 0.0043, 0.3709], ["Ga", 0.5028, 0.7526, 0.3724], ["Ga", 0.7496, 0.4986, 0.3715], ["As", 0.125, 0.125, 0.3245], ["As", 0.375, 0.375, 0.3245], ["As", 0.125, 0.625, 0.3245], ["As", 0.375, 0.875, 0.3245], ["As", 0.625, 0.125, 0.3245], ["As", 0.875, 0.375, 0.3245], ["As", 0.625, 0.625, 0.3245], ["As", 0.875, 0.875, 0.3245], ["Ga", 0.0, 0.0, 0.2781], ["Ga", 0.25, 0.25, 0.2781], ["Ga", 0.0, 0.5, 0.2781], ["Ga", 0.25, 0.75, 0.2781], ["Ga", 0.5, 0.0, 0.2781], ["Ga", 0.75, 0.25, 0.2781], ["Ga", 0.5, 0.5, 0.2781], ["Ga", 0.75, 0.75, 0.2781], ["As", 0.125, 0.375, 0.2318], ["As", 0.375, 0.125, 0.2318], ["As", 0.125, 0.875, 0.2318], ["As", 0.375, 0.625, 0.2318], ["As", 0.625, 0.375, 0.2318], ["As", 0.875, 0.125, 0.2318], ["As", 0.625, 0.875, 0.2318], ["As", 0.875, 0.625, 0.2318], ["Ga", 0.0, 0.25, 0.1854], ["Ga", 0.25, 0.0, 0.1854], ["Ga", 0.0, 0.75, 0.1854], ["Ga", 0.25, 0.5, 0.1854], ["Ga", 0.5, 0.25, 0.1854], ["Ga", 0.75, 0.0, 0.1854], ["Ga", 0.5, 0.75, 0.1854], ["Ga", 0.75, 0.5, 0.1854], ["As", 0.125, 0.125, 0.1391], ["As", 0.375, 0.375, 0.1391], ["As", 0.125, 0.625, 0.1391], ["As", 0.375, 0.875, 0.1391], ["As", 0.625, 0.125, 0.1391], ["As", 0.875, 0.375, 0.1391], ["As", 0.625, 0.625, 0.1391], ["As", 0.875, 0.875, 0.1391], ["Ga", 0.0032, 0.0033, 0.0909], ["Ga", 0.2496, 0.2448, 0.091], ["Ga", 0.0009, 0.5046, 0.0919], ["Ga", 0.2494, 0.7539, 0.0901], ["Ga", 0.5018, 0.9958, 0.0917], ["Ga", 0.7518, 0.248, 0.0934], ["Ga", 0.499, 0.5007, 0.0941], ["Ga", 0.7565, 0.7489, 0.0927], ["As", 0.1205, 0.3744, 0.0457], ["As", 0.3755, 0.1148, 0.0438], ["As", 0.1282, 0.8843, 0.0397], ["As", 0.3844, 0.6299, 0.0446], ["As", 0.6274, 0.3765, 0.0503], ["As", 0.8809, 0.1337, 0.0442], ["As", 0.6315, 0.8695, 0.0457], ["As", 0.8942, 0.6445, 0.0447], ["Ga", 0.9716, 0.2866, 0.9951], ["Ga", 0.2589, 0.9962, 0.9889], ["Ga", 0.9924, 0.7928, 0.9868], ["Ga", 0.2691, 0.4843, 0.0066], ["Ga", 0.4908, 0.2633, 0.0062], ["Ga", 0.7715, 0.9865, 0.0034], ["Ga", 0.5489, 0.7102, 0.9993], ["Ga", 0.7593, 0.5088, 0.0113], ["Y", 0.1221, 0.8998, 0.8143], ["O", 0.6285, 0.1238, 0.4906], ["Be", 0.5704, 0.2138, 0.6186], ["O", 0.2362, 0.8432, 0.6], ["Be", 0.8097, 0.2977, 0.7985], ["O", 0.8324, 0.2019, 0.8338], ["Be", 0.7031, 0.2807, 0.7239], ["O", 0.983, 0.4063, 0.5087], ["Be", 0.4343, 0.5757, 0.7407], ["O", 0.3158, 0.8842, 0.9455], ["O", 0.0756, 0.2494, 0.7547], ["O", 0.9107, 0.6484, 0.5441], ["O", 0.3632, 0.3076, 0.9017], ["Be", 0.3299, 0.9125, 0.5172], ["O", 0.9797, 0.6377, 0.7233], ["O", 0.0127, 0.9601, 0.6525], ["O", 0.4609, 0.1447, 0.6449], ["O", 0.2149, 0.0788, 0.9387], ["Be", 0.906, 0.0818, 0.8366], ["O", 0.9776, 0.2078, 0.6376], ["O", 0.6977, 0.2088, 0.6405], ["O", 0.1712, 0.0213, 0.7486], ["Be", 0.0593, 0.5245, 0.7309], ["Y", 0.0862, 0.1426, 0.8932], ["Be", 0.6727, 0.0994, 0.6774], ["O", 0.3331, 0.482, 0.5896], ["O", 0.0123, 0.2758, 0.9362], ["Be", 0.1716, 0.3262, 0.7817], ["O", 0.8629, 0.4079, 0.9828], ["O", 0.4885, 0.2509, 0.7789], ["O", 0.6186, 0.6033, 0.6708], ["Be", 0.7786, 0.9579, 0.5842], ["O", 0.6618, 0.9573, 0.5576], ["Be", 0.9464, 0.3274, 0.7501], ["O", 0.3182, 0.7835, 0.8065], ["Be", 0.9079, 0.9709, 0.6847], ["Be", 0.9591, 0.8515, 0.615], ["Y", 0.4286, 0.6174, 0.8347], ["Be", 0.2444, 0.4813, 0.7526], ["O", 0.4664, 0.8297, 0.8685], ["Be", 0.6295, 0.0811, 0.5409], ["O", 0.7303, 0.0562, 0.951], ["Be", 0.1464, 0.9347, 0.5651], ["O", 0.3065, 0.697, 0.9064], ["O", 0.3245, 0.5879, 0.7693], ["O", 0.7045, 0.6756, 0.5043], ["Be", 0.9705, 0.1216, 0.5797], ["Be", 0.126, 0.7552, 0.5978], ["O", 0.118, 0.7577, 0.7698], ["O", 0.5529, 0.1632, 0.5695], ["O", 0.6376, 0.3935, 0.7067], ["O", 0.0339, 0.492, 0.8596], ["O", 0.624, 0.1687, 0.7209], ["Be", 0.8223, 0.9749, 0.9227], ["O", 0.8864, 0.6479, 0.9178], ["O", 0.9739, 0.4202, 0.7126], ["Be", 0.781, 0.6323, 0.5426], ["Be", 0.2605, 0.5703, 0.9067], ["Y", 0.8638, 0.7355, 0.7686], ["O", 0.6919, 0.5917, 0.5791], ["Be", 0.2672, 0.0532, 0.7105], ["O", 0.2673, 0.5084, 0.8611], ["O", 0.7758, 0.5569, 0.7396], ["Be", 0.3647, 0.3112, 0.7926], ["O", 0.5134, 0.5405, 0.5197], ["O", 0.0474, 0.09, 0.8198], ["O", 0.4031, 0.0991, 0.7239], ["O", 0.5371, 0.7547, 0.5597], ["Y", 0.5865, 0.9948, 0.8585], ["O", 0.7507, 0.8843, 0.8881], ["Y", 0.9702, 0.5683, 0.6052], ["O", 0.1633, 0.6206, 0.5872], ["O", 0.2405, 0.4883, 0.9455], ["Be", 0.0581, 0.2938, 0.5217], ["Be", 0.4186, 0.794, 0.9181], ["O", 0.9043, 0.8431, 0.4886], ["O", 0.9008, 0.4019, 0.7927], ["O", 0.667, 0.6076, 0.9775], ["Be", 0.1983, 0.4897, 0.5951], ["O", 0.4445, 0.9511, 0.5921], ["O", 0.3154, 0.3194, 0.6516], ["O", 0.9157, 0.8972, 0.7272], ["Y", 0.0848, 0.81, 0.7004], ["O", 0.5293, 0.7634, 0.9442], ["Y", 0.5442, 0.3449, 0.5384], ["O", 0.8114, 0.0636, 0.6814], ["Be", 0.6443, 0.1486, 0.9337], ["O", 0.6517, 0.1673, 0.884], ["O", 0.8475, 0.0719, 0.5911], ["O", 0.8463, 0.9657, 0.814], ["O", 0.2977, 0.3505, 0.7482], ["Be", 0.1492, 0.4882, 0.8345], ["O", 0.8389, 0.5923, 0.8191], ["Be", 0.651, 0.5342, 0.7188], ["O", 0.4365, 0.7247, 0.6406], ["Y", 0.6494, 0.7503, 0.6203], ["Be", 0.0987, 0.1204, 0.7721], ["Be", 0.5179, 0.1211, 0.7589], ["O", 0.5345, 0.207, 0.953], ["O", 0.3487, 0.9363, 0.6721], ["O", 0.5254, 0.3582, 0.6121], ["O", 0.1321, 0.4687, 0.7836], ["O", 0.4875, 0.7943, 0.7211], ["O", 0.3069, 0.7762, 0.5124], ["Be", 0.8722, 0.9023, 0.8591], ["O", 0.9694, 0.2396, 0.5536], ["Be", 0.3819, 0.8032, 0.6873], ["O", 0.6871, 0.8171, 0.747], ["Y", 0.3546, 0.6788, 0.5733], ["O", 0.6083, 0.5775, 0.8653], ["Be", 0.3887, 0.3888, 0.6176], ["Be", 0.5499, 0.3537, 0.8039], ["O", 0.269, 0.7317, 0.7054], ["O", 0.0282, 0.741, 0.636], ["Be", 0.2782, 0.599, 0.6949], ["Be", 0.2126, 0.1179, 0.5514], ["Be", 0.8341, 0.144, 0.6366], ["Be", 0.9801, 0.3147, 0.6016], ["Be", 0.5956, 0.6465, 0.5348], ["Be", 0.327, 0.3781, 0.9411], ["O", 0.3735, 0.3647, 0.988], ["O", 0.5931, 0.9775, 0.6821], ["O", 0.7423, 0.3243, 0.5196], ["Be", 0.3424, 0.9076, 0.6214], ["O", 0.4007, 0.3545, 0.4881], ["Be", 0.2202, 0.7902, 0.9273], ["Be", 0.4571, 0.032, 0.6796], ["Be", 0.787, 0.4961, 0.7854], ["O", 0.8655, 0.3971, 0.5907], ["O", 0.9758, 0.8079, 0.8562], ["O", 0.0424, 0.8355, 0.5629], ["O", 0.8457, 0.5526, 0.6569], ["Be", 0.683, 0.466, 0.8548], ["O", 0.7621, 0.3859, 0.8848], ["Y", 0.1267, 0.3166, 0.6795], ["Be", 0.5893, 0.8828, 0.7171], ["Be", 0.5819, 0.7272, 0.7467], ["O", 0.6814, 0.3957, 0.807], ["Be", 0.749, 0.2512, 0.8698], ["Y", 0.9191, 0.454, 0.9155], ["O", 0.4052, 0.5393, 0.6932], ["Y", 0.6961, 0.6999, 0.9103], ["O", 0.8179, 0.8461, 0.6101], ["O", 0.8192, 0.2479, 0.7488], ["O", 0.587, 0.0307, 0.7888], ["Be", 0.5292, 0.898, 0.5538], ["Be", 0.982, 0.7333, 0.899], ["O", 0.4405, 0.4132, 0.8245], ["Be", 0.3092, 0.1835, 0.6341], ["O", 0.2482, 0.2917, 0.8241], ["Be", 0.4861, 0.6212, 0.667], ["Be", 0.0867, 0.0759, 0.6379], ["Y", 0.4537, 0.2915, 0.7034], ["O", 0.0848, 0.7642, 0.9356], ["Be", 0.3474, 0.8575, 0.8457], ["Be", 0.87, 0.3467, 0.5416], ["O", 0.0852, 0.6629, 0.4903], ["Be", 0.4372, 0.0903, 0.5902], ["O", 0.3152, 0.1552, 0.5839], ["O", 0.874, 0.8941, 0.9676], ["Y", 0.7106, 0.4382, 0.6343], ["O", 0.1755, 0.2292, 0.5144], ["Be", 0.2541, 0.7212, 0.7669], ["Be", 0.9875, 0.7517, 0.5244], ["Be", 0.9415, 0.5028, 0.8233], ["O", 0.1804, 0.5116, 0.7048], ["O", 0.0985, 0.0649, 0.5847], ["O", 0.2255, 0.991, 0.5273], ["O", 0.2028, 0.1259, 0.6663], ["O", 0.9228, 0.0317, 0.8894], ["Be", 0.3109, 0.0028, 0.9068], ["O", 0.2492, 0.9383, 0.866], ["O", 0.5573, 0.5971, 0.7585], ["Be", 0.4435, 0.1962, 0.9124], ["O", 0.4285, 0.0701, 0.8943], ["Be", 0.8848, 0.5415, 0.7048], ["Be", 0.3293, 0.3716, 0.8568], ["O", 0.0947, 0.4053, 0.611], ["O", 0.4615, 0.9487, 0.5098], ["Y", 0.7652, 0.0364, 0.7563]]}, "structure_after_r2scan": {"lattice_angstrom": [[11.336, 0.0, 0.0], [0.0, 11.336, 0.0], [0.0, 0.0, 30.568]], "sites_fractional": [["Ga", 0.9669, 0.9542, 0.456], ["Ga", 0.2656, 0.2634, 0.469], ["Ga", 0.0084, 0.5117, 0.4688], ["Ga", 0.2112, 0.7247, 0.4653], ["Ga", 0.516, 0.014, 0.4593], ["Ga", 0.7195, 0.2377, 0.467], ["Ga", 0.4593, 0.485, 0.461], ["Ga", 0.7692, 0.7534, 0.4604], ["As", 0.1328, 0.3816, 0.4207], ["As", 0.3704, 0.1259, 0.4187], ["As", 0.1266, 0.8721, 0.4156], ["As", 0.3581, 0.6263, 0.4169], ["As", 0.6168, 0.3779, 0.4183], ["As", 0.8711, 0.1273, 0.4232], ["As", 0.6314, 0.8734, 0.4175], ["As", 0.8758, 0.613, 0.416], ["Ga", 0.005, 0.2534, 0.3743], ["Ga", 0.2515, 0.0023, 0.3707], ["Ga", 0.9971, 0.7441, 0.3706], ["Ga", 0.2473, 0.4968, 0.3693], ["Ga", 0.4966, 0.2492, 0.3716], ["Ga", 0.7509, 0.001, 0.371], ["Ga", 0.4994, 0.7494, 0.3721], ["Ga", 0.7464, 0.496, 0.3707], ["As", 0.125, 0.125, 0.3245], ["As", 0.375, 0.375, 0.3245], ["As", 0.125, 0.625, 0.3245], ["As", 0.375, 0.875, 0.3245], ["As", 0.625, 0.125, 0.3245], ["As", 0.875, 0.375, 0.3245], ["As", 0.625, 0.625, 0.3245], ["As", 0.875, 0.875, 0.3245], ["Ga", 0.0, 0.0, 0.2781], ["Ga", 0.25, 0.25, 0.2781], ["Ga", 0.0, 0.5, 0.2781], ["Ga", 0.25, 0.75, 0.2781], ["Ga", 0.5, 0.0, 0.2781], ["Ga", 0.75, 0.25, 0.2781], ["Ga", 0.5, 0.5, 0.2781], ["Ga", 0.75, 0.75, 0.2781], ["As", 0.125, 0.375, 0.2318], ["As", 0.375, 0.125, 0.2318], ["As", 0.125, 0.875, 0.2318], ["As", 0.375, 0.625, 0.2318], ["As", 0.625, 0.375, 0.2318], ["As", 0.875, 0.125, 0.2318], ["As", 0.625, 0.875, 0.2318], ["As", 0.875, 0.625, 0.2318], ["Ga", 0.0, 0.25, 0.1854], ["Ga", 0.25, 0.0, 0.1854], ["Ga", 0.0, 0.75, 0.1854], ["Ga", 0.25, 0.5, 0.1854], ["Ga", 0.5, 0.25, 0.1854], ["Ga", 0.75, 0.0, 0.1854], ["Ga", 0.5, 0.75, 0.1854], ["Ga", 0.75, 0.5, 0.1854], ["As", 0.125, 0.125, 0.1391], ["As", 0.375, 0.375, 0.1391], ["As", 0.125, 0.625, 0.1391], ["As", 0.375, 0.875, 0.1391], ["As", 0.625, 0.125, 0.1391], ["As", 0.875, 0.375, 0.1391], ["As", 0.625, 0.625, 0.1391], ["As", 0.875, 0.875, 0.1391], ["Ga", 0.0029, 0.0014, 0.09], ["Ga", 0.2476, 0.2461, 0.0911], ["Ga", 0.9983, 0.5065, 0.0921], ["Ga", 0.246, 0.756, 0.0901], ["Ga", 0.4987, 0.9981, 0.0919], ["Ga", 0.7502, 0.2488, 0.0935], ["Ga", 0.4979, 0.5003, 0.0944], ["Ga", 0.7558, 0.7506, 0.0928], ["As", 0.1171, 0.3755, 0.0464], ["As", 0.3678, 0.1131, 0.0439], ["As", 0.1211, 0.8781, 0.0376], ["As", 0.3811, 0.6304, 0.0465], ["As", 0.6212, 0.3729, 0.05], ["As", 0.8785, 0.1335, 0.0446], ["As", 0.6276, 0.8713, 0.0471], ["As", 0.8924, 0.6458, 0.0447], ["Ga", 0.9662, 0.2893, 0.9968], ["Ga", 0.2509, 0.9935, 0.9883], ["Ga", 0.9845, 0.791, 0.9801], ["Ga", 0.2638, 0.4892, 0.0076], ["Ga", 0.4795, 0.2631, 0.0062], ["Ga", 0.7637, 0.9894, 0.0043], ["Ga", 0.5447, 0.7095, 0.0029], ["Ga", 0.7533, 0.5093, 0.0141], ["Y", 0.1112, 0.904, 0.8126], ["O", 0.6179, 0.121, 0.4881], ["Be", 0.561, 0.2046, 0.6184], ["O", 0.2263, 0.8334, 0.5975], ["Be", 0.8019, 0.2914, 0.8023], ["O", 0.8353, 0.2165, 0.8428], ["Be", 0.6943, 0.2681, 0.7282], ["O", 0.9733, 0.3914, 0.5076], ["Be", 0.4219, 0.5741, 0.7382], ["O", 0.3124, 0.8884, 0.9451], ["O", 0.0642, 0.2486, 0.7571], ["O", 0.9007, 0.6365, 0.5417], ["O", 0.3473, 0.3096, 0.9031], ["Be", 0.3203, 0.908, 0.5168], ["O", 0.9695, 0.6273, 0.7297], ["O", 0.0281, 0.9597, 0.6696], ["O", 0.4522, 0.136, 0.6446], ["O", 0.2006, 0.0758, 0.9382], ["Be", 0.888, 0.0884, 0.8404], ["O", 0.958, 0.2078, 0.6384], ["O", 0.6876, 0.1933, 0.6406], ["O", 0.1707, 0.0343, 0.7577], ["Be", 0.0492, 0.5113, 0.7347], ["Y", 0.0673, 0.1451, 0.8957], ["Be", 0.6642, 0.0891, 0.6782], ["O", 0.326, 0.465, 0.5864], ["O", 0.0052, 0.2825, 0.9378], ["Be", 0.1633, 0.3248, 0.7822], ["O", 0.8582, 0.4101, 0.9855], ["O", 0.4777, 0.245, 0.7797], ["O", 0.6127, 0.5851, 0.6707], ["Be", 0.766, 0.9516, 0.5813], ["O", 0.6508, 0.9621, 0.5545], ["Be", 0.9355, 0.319, 0.7521], ["O", 0.3318, 0.77, 0.8105], ["Be", 0.9111, 0.9677, 0.6932], ["Be", 0.9361, 0.8126, 0.5989], ["Y", 0.4245, 0.6042, 0.8363], ["Be", 0.2351, 0.4777, 0.7513], ["O", 0.4653, 0.8399, 0.8738], ["Be", 0.6147, 0.0841, 0.5384], ["O", 0.7182, 0.0585, 0.952], ["Be", 0.1384, 0.9235, 0.5657], ["O", 0.3022, 0.7013, 0.9034], ["O", 0.3131, 0.5866, 0.7669], ["O", 0.6963, 0.6625, 0.5014], ["Be", 0.9664, 0.1123, 0.5867], ["Be", 0.1193, 0.7426, 0.5966], ["O", 0.1341, 0.7631, 0.7679], ["O", 0.5383, 0.1654, 0.5677], ["O", 0.6333, 0.3805, 0.7086], ["O", 0.0187, 0.4978, 0.8592], ["O", 0.6142, 0.1588, 0.7219], ["Be", 0.8098, 0.9731, 0.9244], ["O", 0.8793, 0.6582, 0.9189], ["O", 0.9609, 0.4106, 0.714], ["Be", 0.7697, 0.6142, 0.5404], ["Be", 0.2501, 0.5768, 0.9066], ["Y", 0.8434, 0.7246, 0.7722], ["O", 0.6881, 0.5684, 0.5785], ["Be", 0.2546, 0.0671, 0.7185], ["O", 0.2526, 0.5072, 0.8615], ["O", 0.7643, 0.5491, 0.7405], ["Be", 0.3546, 0.3071, 0.7937], ["O", 0.4942, 0.5465, 0.5167], ["O", 0.0314, 0.0882, 0.8233], ["O", 0.3928, 0.0915, 0.724], ["O", 0.5326, 0.7528, 0.5552], ["Y", 0.577, 0.9997, 0.8594], ["O", 0.7381, 0.8833, 0.8903], ["Y", 0.9609, 0.5533, 0.6031], ["O", 0.156, 0.6082, 0.586], ["O", 0.2339, 0.4964, 0.9465], ["Be", 0.0489, 0.2799, 0.5217], ["Be", 0.4127, 0.7978, 0.9216], ["O", 0.8982, 0.8341, 0.4866], ["O", 0.8898, 0.399, 0.7928], ["O", 0.6623, 0.6089, 0.9803], ["Be", 0.1908, 0.4766, 0.5932], ["O", 0.4312, 0.9484, 0.5865], ["O", 0.3058, 0.3129, 0.6527], ["O", 0.9019, 0.8836, 0.7345], ["Y", 0.073, 0.7843, 0.6988], ["O", 0.5201, 0.7619, 0.9483], ["Y", 0.537, 0.3555, 0.5411], ["O", 0.8056, 0.0513, 0.6841], ["Be", 0.6325, 0.152, 0.9343], ["O", 0.6419, 0.1777, 0.8852], ["O", 0.8442, 0.0552, 0.5945], ["O", 0.8127, 0.9843, 0.8188], ["O", 0.289, 0.3469, 0.7492], ["Be", 0.1349, 0.4897, 0.8344], ["O", 0.8042, 0.5725, 0.8244], ["Be", 0.6406, 0.5215, 0.7192], ["O", 0.4404, 0.7018, 0.634], ["Y", 0.6413, 0.7253, 0.6164], ["Be", 0.0876, 0.1265, 0.7783], ["Be", 0.5027, 0.1136, 0.7597], ["O", 0.5177, 0.2026, 0.953], ["O", 0.3525, 0.9199, 0.6663], ["O", 0.5185, 0.3521, 0.6151], ["O", 0.1229, 0.4667, 0.7834], ["O", 0.4724, 0.7702, 0.7163], ["O", 0.2976, 0.7707, 0.5118], ["Be", 0.8521, 0.9072, 0.8591], ["O", 0.9634, 0.2251, 0.5548], ["Be", 0.37, 0.786, 0.6792], ["O", 0.6664, 0.8065, 0.7485], ["Y", 0.3492, 0.6639, 0.5696], ["O", 0.5986, 0.5832, 0.8659], ["Be", 0.3799, 0.3792, 0.6183], ["Be", 0.5409, 0.3444, 0.807], ["O", 0.2514, 0.7142, 0.6858], ["O", 0.0097, 0.7338, 0.631], ["Be", 0.2643, 0.5829, 0.6884], ["Be", 0.2043, 0.1103, 0.5524], ["Be", 0.8265, 0.1309, 0.6387], ["Be", 0.9684, 0.3047, 0.6009], ["Be", 0.5769, 0.6541, 0.5249], ["Be", 0.3159, 0.3827, 0.9422], ["O", 0.3653, 0.3685, 0.9886], ["O", 0.5834, 0.968, 0.684], ["O", 0.7316, 0.3182, 0.5196], ["Be", 0.3343, 0.9011, 0.6169], ["O", 0.3973, 0.3482, 0.4886], ["Be", 0.211, 0.8113, 0.9147], ["Be", 0.4461, 0.0207, 0.6787], ["Be", 0.7696, 0.4805, 0.7849], ["O", 0.8567, 0.3871, 0.5892], ["O", 0.9488, 0.8053, 0.8481], ["O", 0.0328, 0.8221, 0.5589], ["O", 0.8437, 0.5426, 0.6579], ["Be", 0.6957, 0.4893, 0.8525], ["O", 0.7573, 0.4021, 0.8874], ["Y", 0.1105, 0.3075, 0.6787], ["Be", 0.5709, 0.8656, 0.7149], ["Be", 0.5661, 0.7131, 0.7462], ["O", 0.6724, 0.3863, 0.8084], ["Be", 0.7398, 0.2668, 0.874], ["Y", 0.9139, 0.4629, 0.9192], ["O", 0.3947, 0.5269, 0.6915], ["Y", 0.6822, 0.703, 0.9129], ["O", 0.8014, 0.828, 0.6004], ["O", 0.8086, 0.2346, 0.7539], ["O", 0.5665, 0.0223, 0.7897], ["Be", 0.5217, 0.8965, 0.5505], ["Be", 0.9682, 0.7401, 0.8938], ["O", 0.4288, 0.4058, 0.8259], ["Be", 0.3043, 0.1764, 0.6361], ["O", 0.2357, 0.2882, 0.8248], ["Be", 0.4805, 0.6039, 0.665], ["Be", 0.1027, 0.0467, 0.6438], ["Y", 0.4467, 0.287, 0.704], ["O", 0.0743, 0.7783, 0.927], ["Be", 0.3447, 0.8422, 0.8511], ["Be", 0.8608, 0.3353, 0.5406], ["O", 0.0779, 0.6532, 0.4889], ["Be", 0.4254, 0.087, 0.5886], ["O", 0.3023, 0.15, 0.5856], ["O", 0.8632, 0.8959, 0.9684], ["Y", 0.7085, 0.4224, 0.6364], ["O", 0.1689, 0.2199, 0.515], ["Be", 0.2558, 0.7126, 0.7759], ["Be", 0.9814, 0.7365, 0.52], ["Be", 0.9179, 0.493, 0.8268], ["O", 0.1665, 0.5005, 0.7045], ["O", 0.0922, 0.0478, 0.5909], ["O", 0.2139, 0.9851, 0.528], ["O", 0.2017, 0.12, 0.6704], ["O", 0.9106, 0.0262, 0.8916], ["Be", 0.3, 0.0016, 0.9075], ["O", 0.2318, 0.9106, 0.8709], ["O", 0.5451, 0.5833, 0.7581], ["Be", 0.4264, 0.1975, 0.9125], ["O", 0.4092, 0.0751, 0.8916], ["Be", 0.8762, 0.532, 0.7068], ["Be", 0.3132, 0.3688, 0.8579], ["O", 0.0864, 0.3944, 0.6102], ["O", 0.4509, 0.942, 0.5059], ["Y", 0.7412, 0.0177, 0.756]]}, "definitions": "The barrier for holes is the channel's valence edge less the insulator's, and that for electrons is the insulator's conduction edge less the channel's. By our own rule, the glass's valence edge passes over one filled level for every 20 anions, which in oxides usually puts it 0.2 to 0.7 eV under the highest, and with nitrogen can put it further. Its conduction edge passes over up to as many empty levels that are spread over fewer than ten atoms.", "run_times": ["r²SCAN and HSE06 on the channel's crystal in our DFT code (8 atoms): 46 s on 16 vCPUs (Intel Xeon).", "melt, quench and vibrations of the glass with PET-MAD, 6 runs (126 atoms): 1,318 to 4,659 s each on 4 vCPUs (AMD EPYC, Intel Xeon).", "r²SCAN relaxation of the glass in our DFT code, 6 runs (126 atoms): 101 to 212 s each on 16 vCPUs (AMD EPYC, Intel Xeon).", "levels of the glass in our DFT code, once with HSE06 and twice with dielectric-dependent PBE0, 6 runs (126 atoms): 163 to 293 s each on 16 vCPUs (AMD EPYC, Intel Xeon).", "melt and quench of the insulator on the channel with PET-MAD, 10 runs (268 atoms): 746 to 2,646 s each on 16 vCPUs (AMD EPYC, Intel Xeon).", "r²SCAN relaxation of the stack in our DFT code, 10 runs (268 atoms): 151 to 415 s each on 16 vCPUs (AMD EPYC, Intel Xeon)."]}